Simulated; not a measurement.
{"formula": "LiTeO2Cl", "space_group": "P2_1/m", "property": "spin–orbit splittings at the band edges", "method": {"name": "r²SCAN with spin–orbit coupling", "program": "dft", "known_error": "In our tests on 11 semiconductors with no atom heavier than tellurium, r²SCAN's split-off energies were typically 5% under the measured ones (in Carrier and Wei, arXiv:cond-mat/0403409), while its gaps are usually too narrow, and its spin splittings have had only one test against measurement (Sakano et al., arXiv:1205.3005)."}, "notes": ["The bands, and so the gap, were made self-consistent with spin–orbit coupling, with no atom moved.", "The crystal has an inversion, which with time reversal keeps every level twofold, so no band's spins are split.", "Coordinates of k are in the reciprocal axes of the conventional cell.", "The remaining notes are on the crystal's structure and ground state.", "The gap in r²SCAN+rVV10 is typically 20 to 30% too narrow, by our tests."], "structure": {"cell": {"a": 6.677, "b": 4.04, "c": 6.852, "beta": 113.24}, "sites": [["Li", "2e", 0.0629, 0.25, 0.3911], ["Te", "2e", 0.5674, 0.25, 0.3335], ["Cl", "2e", 0.7681, 0.25, 0.0515], ["O", "2e", 0.4281, 0.25, 0.5597], ["O", "2e", 0.8517, 0.25, 0.5278]], "relaxed_in": "r²SCAN+rVV10", "starting_structure": "a calculated one from the Alexandria database"}, "values": {"r²SCAN_gap_without_the_coupling_eV": 3.21, "r²SCAN_gap_with_the_coupling_eV": 3.14, "valence_top_at": "Γ", "conduction_bottom_at": "near k = (0.56, 0.36, −0.24)", "valence_spin_splitting_meV": 0, "valence_spin_splitting_coefficient_α_eV_Å": 0, "conduction_spin_splitting_meV": 0, "conduction_spin_splitting_coefficient_α_eV_Å": 0}, "ground_state": {"method": "r²SCAN+rVV10", "program": "dft", "energy_above_hull_meV_per_atom": 82, "magnetic_order": "none"}, "notes_on_the_results": {"notes": ["Without the coupling, neither edge is a threefold level that lies clear of the other bands, so no split-off energy is given."]}, "run_times": {"this_property": ["r²SCAN single point, 2 runs (10 atoms): 7 s (54 k-points) and 23 s (224 k-points) on 4 vCPUs (Intel Xeon).", "r²SCAN single point with band energies, 3 runs (10 atoms, 54 k-points): from 10 s (bands at 41 k-points) to 19 s (bands at 121 k-points) on 4 vCPUs (Intel Xeon), summing to 41 s.", "r²SCAN+SOC single point with band energies (10 atoms, 54 k-points, with a search for the band edges over many further k-points): 13 s on 16 vCPUs (Intel Xeon).", "Together these used 8.2 vCPU-minutes."]}}